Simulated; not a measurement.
{"series": "on α-cristobalite SiO₂(101) with 4.9 single silanols per nm²: first Hf(NEtMe)₄ binds at O–H and loses NEtMe as HNEtMe; and in this step HY replaces the grafted group's NEtMe with Y, releasing HNEtMe", "what_changes": "the molecule HY", "about": "These values are gathered from the members' own records, and the series may have further members that aren't given here. A pair of members is compared in the methods that have both. The methods disagree on it if two put it in opposite orders, each by more than any stated margin, and it's otherwise too close to tell if one is within that margin. Signs are counted likewise. A percentage is null where the mean size is within the margin. Agreement between methods doesn't show that they're right.", "quantities": [{"quantity": "the barrier from the lowest earlier minimum on the surface to the saddle, in eV"}, {"quantity": "the largest rise on the whole way from the reactants to the products, any desorption included, in eV"}, {"quantity": "the saddle's energy from the gas, in eV"}, {"quantity": "the adsorption energy, in eV", "methods_and_checks": ["Plane-wave PAW DFT on slabs in the DFT code, with no zero-point terms. A learned potential proposed the structures, r²SCAN+rVV10 converged them, and any other method is a single point on those. This sort of step missed our check against measurements. Against 4 measured apparent activation energies, of silanes with silica's OH and of water with Al–CH₃, with zero-point terms added, r²SCAN+rVV10 was off by 0.27 eV on average (31% of their mean size), and too low in 2. On the same structures the error was 0.26 eV (30%) in HSE06-D3(BJ), 0.28 eV (33%) in rev-vdW-DF2, 0.48 eV (56%) in RPBE. Of 5 differences over 0.3 eV between those cases, r²SCAN+rVV10 had the right sign in 3, and was off by 0.45 eV (55%) on average. One reference was measured in supercritical CO₂, and one is our slope through two measured rates. No barrier of a metal precursor, or on a nitride, was checked. As a rough test of energies, one molecule's ligand exchanges in r²SCAN+rVV10 released this share of a whole cycle's measured heat, which includes the film's condensation: 72% for Al₂O₃. RPBE has no dispersion term, so can put a state that dispersion binds, as it does a large adsorbed molecule, far too high. The methods' agreement is therefore also counted without it."], "members": [{"member": "AcOH", "note": "Its own record lists a doubt.", "r²SCAN+rVV10": -1.04, "HSE06-D3(BJ)": -0.98, "rev-vdW-DF2": -0.94, "RPBE": 0.01, "ωB97M-V": -0.99}, {"member": "HCOOH", "note": "Its own record lists a doubt.", "r²SCAN+rVV10": -0.79, "HSE06-D3(BJ)": -0.7, "rev-vdW-DF2": -0.69, "RPBE": 0.07, "ωB97M-V": -0.74}, {"member": "H₂", "note": "Its own record lists a doubt.", "r²SCAN+rVV10": -0.08, "HSE06-D3(BJ)": -0.11, "rev-vdW-DF2": -0.1, "RPBE": 0.03, "ωB97M-V": -0.1}, {"member": "H₂O", "note": "Its own record lists a doubt.", "r²SCAN+rVV10": -0.79, "HSE06-D3(BJ)": -0.74, "rev-vdW-DF2": -0.72, "RPBE": -0.26, "ωB97M-V": -0.73}, {"member": "H₂O₂", "note": "Its own record lists a doubt.", "r²SCAN+rVV10": -0.96, "HSE06-D3(BJ)": -0.84, "rev-vdW-DF2": -0.87, "RPBE": -0.2, "ωB97M-V": -0.82}, {"member": "H₂S", "note": "Its own record lists a doubt.", "r²SCAN+rVV10": -0.48, "HSE06-D3(BJ)": -0.51, "rev-vdW-DF2": -0.45, "RPBE": 0.08, "ωB97M-V": -0.46}, {"member": "H₂Se", "note": "Its own record lists a doubt.", "r²SCAN+rVV10": -0.46, "HSE06-D3(BJ)": -0.52, "rev-vdW-DF2": -0.42, "RPBE": 0.16, "ωB97M-V": -0.45}, {"member": "MeNH₂", "note": "Its own record lists a doubt.", "r²SCAN+rVV10": -0.83, "HSE06-D3(BJ)": -0.8, "rev-vdW-DF2": -0.81, "RPBE": -0.31, "ωB97M-V": -0.74}, {"member": "MeOH", "note": "Its own record lists a doubt.", "r²SCAN+rVV10": -0.91, "HSE06-D3(BJ)": -0.82, "rev-vdW-DF2": -0.82, "RPBE": -0.08, "ωB97M-V": -0.85}, {"member": "Me₂NNH₂", "note": "Its own record lists a doubt.", "r²SCAN+rVV10": -1.08, "HSE06-D3(BJ)": -1.07, "rev-vdW-DF2": -1.0, "RPBE": -0.02, "ωB97M-V": -1.01}, {"member": "NH₃", "note": "Its own record lists a doubt.", "r²SCAN+rVV10": -0.79, "HSE06-D3(BJ)": -0.76, "rev-vdW-DF2": -0.75, "RPBE": -0.28, "ωB97M-V": -0.72}, {"member": "N₂H₄", "note": "Its own record lists a doubt.", "r²SCAN+rVV10": -1.11, "HSE06-D3(BJ)": -1.04, "rev-vdW-DF2": -1.03, "RPBE": -0.25, "ωB97M-V": -1.0}, {"member": "glycol", "r²SCAN+rVV10": -1.06, "HSE06-D3(BJ)": -0.99, "rev-vdW-DF2": -0.95, "RPBE": 0.04, "ωB97M-V": -1.03}, {"member": "iPrOH", "r²SCAN+rVV10": -1.02, "HSE06-D3(BJ)": -1.0, "rev-vdW-DF2": -0.97, "RPBE": -0.16, "ωB97M-V": -0.97}, {"member": "tBuOH", "note": "Its own record lists a doubt.", "r²SCAN+rVV10": -0.93, "HSE06-D3(BJ)": -0.95, "rev-vdW-DF2": -0.89, "RPBE": -0.06, "ωB97M-V": -0.91}], "agreement": {"margin": 0.03, "all methods but RPBE": {"on_each_member's_sign": {"agree": 15, "disagree": 0}, "on_each_pair's_order": {"agree": 83, "disagree": 0, "too_close_to_tell": 22}}, "all methods": {"on_each_member's_sign": {"agree": 8, "disagree": 4, "too_close_to_tell": 3}, "on_each_pair's_order": {"agree": 44, "disagree": 38, "too_close_to_tell": 23}}, "HSE06-D3(BJ) against r²SCAN+rVV10": {"on_each_member's_sign": {"agree": 15, "disagree": 0}, "on_each_pair's_order": {"agree": 91, "disagree": 0, "too_close_to_tell": 14}, "mean_difference": 0.0333, "mean_absolute_difference_as_percent_of_the_mean_size": 6.3, "mean_absolute_difference_in_changes_between_members_as_percent_of_their_mean_size": 20.2}, "rev-vdW-DF2 against r²SCAN+rVV10": {"on_each_member's_sign": {"agree": 15, "disagree": 0}, "on_each_pair's_order": {"agree": 92, "disagree": 0, "too_close_to_tell": 13}, "mean_difference": 0.0613, "mean_absolute_difference_as_percent_of_the_mean_size": 7.8, "mean_absolute_difference_in_changes_between_members_as_percent_of_their_mean_size": 13.8}, "ωB97M-V against r²SCAN+rVV10": {"on_each_member's_sign": {"agree": 15, "disagree": 0}, "on_each_pair's_order": {"agree": 87, "disagree": 0, "too_close_to_tell": 18}, "mean_difference": 0.054, "mean_absolute_difference_as_percent_of_the_mean_size": 6.9, "mean_absolute_difference_in_changes_between_members_as_percent_of_their_mean_size": 15.2}, "RPBE against r²SCAN+rVV10": {"on_each_member's_sign": {"agree": 8, "disagree": 4, "too_close_to_tell": 3}, "on_each_pair's_order": {"agree": 50, "disagree": 37, "too_close_to_tell": 18}, "mean_difference": 0.74, "mean_absolute_difference_as_percent_of_the_mean_size": 90.0, "mean_absolute_difference_in_changes_between_members_as_percent_of_their_mean_size": 98.5}}}, {"quantity": "the reaction energy, in eV", "methods_and_checks": ["Plane-wave PAW DFT on slabs in the DFT code, with no zero-point terms. A learned potential proposed the structures, r²SCAN+rVV10 converged them, and any other method is a single point on those. This sort of step missed our check against measurements. Against 4 measured apparent activation energies, of silanes with silica's OH and of water with Al–CH₃, with zero-point terms added, r²SCAN+rVV10 was off by 0.27 eV on average (31% of their mean size), and too low in 2. On the same structures the error was 0.26 eV (30%) in HSE06-D3(BJ), 0.28 eV (33%) in rev-vdW-DF2, 0.48 eV (56%) in RPBE. Of 5 differences over 0.3 eV between those cases, r²SCAN+rVV10 had the right sign in 3, and was off by 0.45 eV (55%) on average. One reference was measured in supercritical CO₂, and one is our slope through two measured rates. No barrier of a metal precursor, or on a nitride, was checked. As a rough test of energies, one molecule's ligand exchanges in r²SCAN+rVV10 released this share of a whole cycle's measured heat, which includes the film's condensation: 72% for Al₂O₃. RPBE has no dispersion term, so can put a state that dispersion binds, as it does a large adsorbed molecule, far too high. The methods' agreement is therefore also counted without it."], "members": [{"member": "AcOH", "note": "Its own record lists a doubt.", "r²SCAN+rVV10": -1.24, "HSE06-D3(BJ)": -1.19, "rev-vdW-DF2": -1.16, "RPBE": -1.48, "ωB97M-V": -1.26}, {"member": "HCOOH", "note": "Its own record lists a doubt.", "r²SCAN+rVV10": -1.13, "HSE06-D3(BJ)": -1.04, "rev-vdW-DF2": -1.03, "RPBE": -1.35, "ωB97M-V": -1.11}, {"member": "H₂", "note": "Its own record lists a doubt.", "r²SCAN+rVV10": 0.96, "HSE06-D3(BJ)": 0.82, "rev-vdW-DF2": 0.92, "RPBE": 0.06, "ωB97M-V": 0.92}, {"member": "H₂O", "note": "Its own record lists a doubt.", "r²SCAN+rVV10": -0.62, "HSE06-D3(BJ)": -0.59, "rev-vdW-DF2": -0.6, "RPBE": -1.2, "ωB97M-V": -0.58}, {"member": "H₂O₂", "note": "Its own record lists a doubt.", "r²SCAN+rVV10": -1.05, "HSE06-D3(BJ)": -0.91, "rev-vdW-DF2": -1.01, "RPBE": -1.4, "ωB97M-V": -0.96}, {"member": "H₂S", "note": "Its own record lists a doubt.", "r²SCAN+rVV10": -0.48, "HSE06-D3(BJ)": -0.57, "rev-vdW-DF2": -0.46, "RPBE": -0.99, "ωB97M-V": -0.43}, {"member": "H₂Se", "note": "Its own record lists a doubt.", "r²SCAN+rVV10": -0.56, "HSE06-D3(BJ)": -0.69, "rev-vdW-DF2": -0.53, "RPBE": -1.04, "ωB97M-V": -0.53}, {"member": "MeNH₂", "note": "Its own record lists a doubt.", "r²SCAN+rVV10": -0.11, "HSE06-D3(BJ)": -0.12, "rev-vdW-DF2": -0.12, "RPBE": -0.43, "ωB97M-V": -0.07}, {"member": "MeOH", "note": "Its own record lists a doubt.", "r²SCAN+rVV10": -0.75, "HSE06-D3(BJ)": -0.73, "rev-vdW-DF2": -0.73, "RPBE": -1.08, "ωB97M-V": -0.73}, {"member": "Me₂NNH₂", "note": "Its own record lists a doubt.", "r²SCAN+rVV10": -0.42, "HSE06-D3(BJ)": -0.39, "rev-vdW-DF2": -0.39, "RPBE": -0.4, "ωB97M-V": -0.42}, {"member": "NH₃", "note": "Its own record lists a doubt.", "r²SCAN+rVV10": -0.06, "HSE06-D3(BJ)": -0.09, "rev-vdW-DF2": -0.08, "RPBE": -0.64, "ωB97M-V": -0.03}, {"member": "N₂H₄", "note": "Its own record lists a doubt.", "r²SCAN+rVV10": -0.28, "HSE06-D3(BJ)": -0.25, "rev-vdW-DF2": -0.28, "RPBE": -0.45, "ωB97M-V": -0.24}, {"member": "glycol", "r²SCAN+rVV10": -1.33, "HSE06-D3(BJ)": -1.27, "rev-vdW-DF2": -1.31, "RPBE": -1.4, "ωB97M-V": -1.26}, {"member": "iPrOH", "r²SCAN+rVV10": -0.83, "HSE06-D3(BJ)": -0.84, "rev-vdW-DF2": -0.8, "RPBE": -0.96, "ωB97M-V": -0.85}, {"member": "tBuOH", "note": "Its own record lists a doubt.", "r²SCAN+rVV10": -0.82, "HSE06-D3(BJ)": -0.83, "rev-vdW-DF2": -0.79, "RPBE": -0.82, "ωB97M-V": -0.86}], "agreement": {"margin": 0.03, "all methods but RPBE": {"on_each_member's_sign": {"agree": 14, "disagree": 0, "too_close_to_tell": 1}, "on_each_pair's_order": {"agree": 98, "disagree": 1, "too_close_to_tell": 6}}, "all methods": {"on_each_member's_sign": {"agree": 14, "disagree": 0, "too_close_to_tell": 1}, "on_each_pair's_order": {"agree": 83, "disagree": 15, "too_close_to_tell": 7}}, "HSE06-D3(BJ) against r²SCAN+rVV10": {"on_each_member's_sign": {"agree": 15, "disagree": 0}, "on_each_pair's_order": {"agree": 101, "disagree": 1, "too_close_to_tell": 3}, "mean_difference": 0.002, "mean_absolute_difference_as_percent_of_the_mean_size": 8.2, "mean_absolute_difference_in_changes_between_members_as_percent_of_their_mean_size": 13.7}, "rev-vdW-DF2 against r²SCAN+rVV10": {"on_each_member's_sign": {"agree": 15, "disagree": 0}, "on_each_pair's_order": {"agree": 103, "disagree": 0, "too_close_to_tell": 2}, "mean_difference": 0.0233, "mean_absolute_difference_as_percent_of_the_mean_size": 4.6, "mean_absolute_difference_in_changes_between_members_as_percent_of_their_mean_size": 6.0}, "ωB97M-V against r²SCAN+rVV10": {"on_each_member's_sign": {"agree": 14, "disagree": 0, "too_close_to_tell": 1}, "on_each_pair's_order": {"agree": 102, "disagree": 0, "too_close_to_tell": 3}, "mean_difference": 0.0207, "mean_absolute_difference_as_percent_of_the_mean_size": 5.2, "mean_absolute_difference_in_changes_between_members_as_percent_of_their_mean_size": 7.0}, "RPBE against r²SCAN+rVV10": {"on_each_member's_sign": {"agree": 15, "disagree": 0}, "on_each_pair's_order": {"agree": 86, "disagree": 14, "too_close_to_tell": 5}, "mean_difference": -0.324, "mean_absolute_difference_as_percent_of_the_mean_size": 46.1, "mean_absolute_difference_in_changes_between_members_as_percent_of_their_mean_size": 45.7}}}]}